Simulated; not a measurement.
{"formula": "Ag2HgSiTe3Se", "space_group": "Cm", "property": "Raman spectrum", "method": {"name": "harmonic modes at Γ, from force constants by displacements in r²SCAN+rVV10, and Born charges and Raman tensors by perturbation theory in r²SCAN, with Placzek's formula for a powder's areas at 532 nm and 300 K, off resonance", "program": "The DFT code, with our own scripts for the modes, their symmetries and their areas", "known_error": "In our tests on 40 insulators, half of 110 measured Raman lines were met within 1.4%, and nine in ten within 7%."}, "notes": ["Strongest means of largest area. Widths aren't calculated, and a narrow line may stand taller.", "Only a few kinds of bond are examined in naming a mode's motion, so it may also stretch others.", "Stability away from Γ wasn't calculated.", "The values leave out spin–orbit coupling.", "The remaining notes are on the crystal's structure and ground state.", "r²SCAN+rVV10 puts Cu's and Ag's filled d levels too high, so such a compound's gap is typically 0.6 to 1.1 eV too narrow, and can close."], "caution": "Some of these results are doubtful; see the notes after them.", "values": {"lines_allowed_by_symmetry": 21, "strongest_line_cm-1": null, "strongest_line_percent_of_area": null, "strongest_line_efficiency_1e-9_per_cm_per_sr": null, "total_efficiency_1e-9_per_cm_per_sr": null, "lines": [{"frequency_cm-1": 17, "symmetry": "A″", "area_percent_of_strongest": null, "kinetic_energy_and_motion": "Ag 38%, Hg 32%, Te 27%"}, {"frequency_cm-1": 29, "symmetry": "A′", "area_percent_of_strongest": null, "kinetic_energy_and_motion": "Hg 60%, Ag 21%, Te 18%"}, {"frequency_cm-1": 37, "symmetry": "A″", "area_percent_of_strongest": null, "kinetic_energy_and_motion": "Ag 64%, Te 23%"}, {"frequency_cm-1": 43, "symmetry": "A′", "area_percent_of_strongest": null, "kinetic_energy_and_motion": "Hg 51%, Te 23%, Ag 17%"}, {"frequency_cm-1": 57, "symmetry": "A′", "area_percent_of_strongest": null, "kinetic_energy_and_motion": "Ag 69%"}, {"frequency_cm-1": 59, "symmetry": "A″", "area_percent_of_strongest": null, "kinetic_energy_and_motion": "Ag 68%, Te 28%"}, {"frequency_cm-1": 87, "symmetry": "A′", "area_percent_of_strongest": null, "kinetic_energy_and_motion": "Se 33%, Ag 24%, Te 20%"}, {"frequency_cm-1": 99, "symmetry": "A″", "area_percent_of_strongest": null, "kinetic_energy_and_motion": "Te 44%, Hg 27%, Ag 26%"}, {"frequency_cm-1": 102, "symmetry": "A′", "area_percent_of_strongest": null, "kinetic_energy_and_motion": "Ag 48%, Te 47%"}, {"frequency_cm-1": 122, "symmetry": "A″", "area_percent_of_strongest": null, "kinetic_energy_and_motion": "Te 75%"}, {"frequency_cm-1": 125, "symmetry": "A′", "area_percent_of_strongest": null, "kinetic_energy_and_motion": "Te 85%"}, {"frequency_cm-1": 134, "symmetry": "A′", "area_percent_of_strongest": null, "kinetic_energy_and_motion": "Te 56%, Ag 29%"}, {"frequency_cm-1": 135, "symmetry": "A″", "area_percent_of_strongest": null, "kinetic_energy_and_motion": "Te 76%"}, {"frequency_cm-1": 143, "symmetry": "A″", "area_percent_of_strongest": null, "kinetic_energy_and_motion": "Te 60%, Ag 24%"}, {"frequency_cm-1": 144, "symmetry": "A′", "area_percent_of_strongest": null, "kinetic_energy_and_motion": "Te 59%, Hg 20%, Se 17%"}, {"frequency_cm-1": 157, "symmetry": "A′", "area_percent_of_strongest": null, "kinetic_energy_and_motion": "Te 51%, Ag 26%, Se 23%"}, {"frequency_cm-1": 170, "symmetry": "A′", "area_percent_of_strongest": null, "kinetic_energy_and_motion": "Se 55%, Te 31%"}, {"frequency_cm-1": 173, "symmetry": "A″", "area_percent_of_strongest": null, "kinetic_energy_and_motion": "Se 51%, Ag 32%, Te 16%; stretches Ag–Se"}, {"frequency_cm-1": 316, "symmetry": "A″", "area_percent_of_strongest": null, "kinetic_energy_and_motion": "Si 89%; turns SiSe groups"}, {"frequency_cm-1": 326, "symmetry": "A′", "area_percent_of_strongest": null, "kinetic_energy_and_motion": "Si 88%; turns SiSe groups"}, {"frequency_cm-1": 411, "symmetry": "A′", "area_percent_of_strongest": null, "kinetic_energy_and_motion": "Si 83%; stretches Si–Se"}], "optical_modes_by_where_symmetry_allows_them": {"Raman and infrared": "12A′ + 9A″"}, "mean_electronic_permittivity": 10.43}, "structure": {"cell": {"a": 8.889, "b": 8.701, "c": 7.447, "beta": 125.55}, "sites": [["Ag", "4b", 0, 0.2259, 0], ["Hg", "2a", 0.4059, 0, 0.4877], ["Si", "2a", 0.9628, 0, 0.532], ["Te", "2a", 0.3158, 0, 0.7897], ["Te", "4b", 0.3719, 0.2748, 0.27], ["Se", "2a", 0.8376, 0, 0.7218]], "relaxed_in": "r²SCAN+rVV10", "starting_structure": "a calculated one from the Open Quantum Materials Database"}, "ground_state": {"method": "r²SCAN+rVV10", "program": "dft", "energy_above_hull_meV_per_atom": 45, "magnetic_order": "none"}, "notes_on_the_results": {"notes": ["In r²SCAN+rVV10 the least direct gap is only 0.51 eV, under our limit of 0.7 eV, below which a response of third order depends strongly on the gap, and may not be converged. So the lines' areas are unsettled, and nothing that rests on them counts as a value.", "Its lines under 50 cm⁻¹ aren't counted among the strongest, in the shares or in the efficiencies. They lie close to the laser's own line, and their areas go nearly as the inverse square of an unsure frequency. As calculated, and in percent of the strongest line above 50 cm⁻¹, those areas are 20 at 17, 209 at 29, 6 at 37 and 71 at 43 cm⁻¹.", "By the unsettled areas, the line of largest area above 50 cm⁻¹, at 125 cm⁻¹ and of symmetry A′, has an efficiency of 10819 × 10⁻⁹ per cm and steradian, and 22% of the area of all the transverse lines above 50 cm⁻¹. Together, they have 48531 × 10⁻⁹ per cm and steradian.", "The line at 170 cm⁻¹ is 69% as strong as the strongest, so the calculation's error could make them change places.", "In the vibration at 125 cm⁻¹, with the largest move of an atom taken as 0.1 Å, the first-order changes of length include +0.02 to +0.07 Å for Ag–Te (2.72 to 2.83 Å long, and changing most at 2.72) and −0.10 to −0.07 Å for Hg–Te (2.79 to 2.80 Å long).", "For the three strongest lines above 50 cm⁻¹ by the unsettled areas, the sites with at least 15% of the kinetic energy are: Te2 (64%) and Te1 (21%) in the A′ line at 125 cm⁻¹; Se (55%) and Te2 (24%) in the A′ line at 170 cm⁻¹; Te2 (37%), Ag (29%) and Te1 (19%) in the A′ line at 134 cm⁻¹. An element's sites are numbered in the structure's order.", "With a least direct gap of only 0.51 eV in r²SCAN+rVV10, the Raman strengths are rough, and in our test a gap of 1.2 eV gave ZnO the wrong strongest line. They grow fast as a gap narrows, so any error in the gap shows in them, and a laser of 2.33 eV that is near the real gap, or above it, gives other strengths, by resonance.", "The lowest frequency is too near zero to tell whether the crystal would distort, since for such a vibration a real one under 20 cm⁻¹ can't be told from an imaginary one.", "Polar modes are given at their transverse frequencies, with only the Raman area that is scattered within about 15 cm⁻¹ of those. Their longitudinal and oblique waves scatter at other frequencies, up to 421 cm⁻¹, and are left out of the lines, the total and the shares.", "The remaining notes are on the crystal's structure and ground state.", "The crystal's relaxation moved far from the starting structure."]}, "run_times": {"this_property": ["r²SCAN+rVV10 finite-difference Γ-point phonons with their ground state (8 atoms, 180 k-points): 13 s on one H100 GPU.", "r²SCAN DFPT permittivity and Born charges with their ground state (8 atoms, 180 k-points, further k-points of its own for the field's response): 7.1 min on 4 vCPUs (Intel Xeon 6975P-C).", "r²SCAN DFPT Raman tensors and χ⁽²⁾ with their ground state (8 atoms, 48 k-points, 294-point k-mesh for the density and further k-points of its own for the field's response): 30 min on 16 vCPUs (Intel Xeon).", "Together these used 8.4 vCPU-hours and 13 s of an H100."]}}